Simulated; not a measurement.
{"property": "formation energy and charge levels of a defect in a 2D semiconductor or insulator", "host": "monolayer MoSe₂ (2H)", "formula": "MoSe2", "defect": "Sb on a site of Mo beside a vacancy on a site of Se", "symbol": "Sb_Mo–v_Se", "series": ["Atoms on a site of Mo, beside a vacancy on a site of Se, in monolayer MoSe₂, with what is put in changing", "Monolayers with Sb on the site of a cation beside a vacancy on the site of an anion, with the host changing"], "method": "Plane-wave PAW DFT in our DFT code, on a free-standing monolayer that repeats only in its plane, with no symmetry and no vibrations. r²SCAN+rVV10 made 103 rough relaxations in a cell of 48 sites at one k-point, from different sites, remade bonds, random moves and net spins, and from the lowest neutral shapes among 120 relaxations in a learned potential. The search had no starts from the learned potential PET-MAD. In 3,051 other cases its starts gave a neutral form over 0.1 eV (4% of a typical gap) below the other first starts' in 1.0%, and such a form of another defect in 2.4%. That test covered only neutral states. r²SCAN+rVV10 relaxed the lowest few at each charge in the main cell of 108 sites at Γ, and HSE06, which has no dispersion here, relaxed the lowest few of those, and each charge's shape at the next. r²SCAN+rVV10 also tried HSE06's lowest. rev-vdW-DF2 relaxed only r²SCAN+rVV10's lowest, or failing that HSE06's. Each of these three functionals has its own lattice, which is held. Forces were brought under 0.025 eV/Å. The charges from −2 to +2 were tried. The screened hybrid is a single point on HSE06's structure. It is r²SCAN with a share of exact exchange that follows the sheet's calculated screening, from 6% at short range to 100% at long range. Spin–orbit coupling is only in the values that name it, which are single points with any moment along the normal. Each listed charge's lowest state in the main cell was tested by our DFT code's search for lower electronic states. A charged cell is corrected to a lone defect by our own form of the dielectric-slab correction (after Komsa and others, Phys. Rev. X 4, 031044), with r²SCAN+rVV10's static polarisabilities and the far atoms' potentials.", "lab_check_and_known_error": "This kind missed its lab check for levels, sites and ionisation energies, and passed it for the type of doping. The levels were measured by tunnelling in Mo and W dichalcogenides on substrates, while these sheets are free, and are themselves uncertain by 0.1 to 0.35 eV. With spin–orbit shifts added, HSE06's one-electron levels missed 21 measured depths by 0.30 eV on average (14% of the gap, against a mark of 10%), mostly by being shallower, and ordered 87% of clearly different pairs rightly. Its charge transition levels missed 12 by 0.29 eV (15%), the screened hybrid's by 0.27 (14%), and both ordered only 55% rightly. HSE06 had the measured type of doping in 24 of 26 cases, and the site, shape or spin in 10 of 14, some of them measured on thicker crystals, and two hosts' ionisation energies missed by 3% on average. Before doubtful measurements were set aside those were 25 of 29, 10 of 15 and, for three hosts, 6%. No formation energy was checked against a measurement. In r²SCAN+rVV10, and mostly in Mo and W dichalcogenides, a cell about twice as large moved formation energies and levels by 0.02 eV on average (under 1% of the mean energy or gap), though a shallow carrier's can move by 0.2. In that functional VASP repeated 49 formation energies to 0.02 eV on average (0.7% of their mean size), and 99 levels to under 0.01 eV (0.3% of the gap). In 59 cases from across this kind, a search with three times the starts found an HSE06 state that was over 0.1 eV lower (4% of a typical gap) at 10 of 195 charges, by up to 0.85 eV, though at none in a Mo or W dichalcogenide.", "definitions": "A defect counts as named while its guests stay near their sites and no other atom leaves its own by most of a bond. Other defects of the same atoms, such as swaps, weren't searched in full. Charge transition levels are thermodynamic, between the lowest shapes and spins found at each charge, and include the weakly screened energy of charging a sheet in vacuum. Of the band gaps, only the screened hybrid's and G₀W₀'s have that energy too, so a level just beyond another method's edge (a negative depth) can be inside a free sheet's gap. The screened hybrid's depths can be a few tenths of an eV too large, as its gap is mostly wider than G₀W₀'s and lacks spin–orbit coupling. A substrate or a dielectric would narrow the gap, and make donors and acceptors shallower. A carrier spreads over the cell if its mean weight on the outer half of the atoms is over 60% of that on all. A charge that is only such a carrier isn't counted, and a method that doesn't hold a charge has no value for its levels. A defect that is positive at mid-gap acts as a donor, and one that is negative as an acceptor, while a neutral one may still be a deep trap. There two charges are given where a level lies within 0.1 eV, and a neutral defect's spread carrier counts as given up. The screening length is 2π times the in-plane polarisability. One-electron levels are Kohn–Sham eigenvalues above that method's valence band, aligned by the far atoms with no charge correction. They're among the ten bands on either side of the last filled one, less those that spread over the cell. Without spin or spin–orbit coupling each holds two electrons. HSE06's solid reservoirs have r²SCAN+rVV10's cells, which are scaled to its own minimum unless they hold layers, chains or molecules. In a limit that is rich in one of the host's elements, the monolayer sets the other's, and no further compound is considered. A method in which the monolayer is unstable against its elements has no such limits. Heights count from the bent sheet, and nearest atoms are in Å from the defect's middle, with z along the normal. Moments are Hirshfeld's. A small v is a vacancy.", "notes": ["Sb_Mo–v_Se(+1) has another spin within 0.05 eV in HSE06, so its spin is undecided.", "Sb_Mo–v_Se(+1) has opposed moments in HSE06, which favours them, so it may be a broken-symmetry stand-in for the true spin state. Its largest moment is 0.6 μB there, and 0.0 in r²SCAN+rVV10.", "In r²SCAN+rVV10 the level to the charge +2 lies well inside the valence band, and isn't listed.", "In the screened hybrid the charge -2 is stable over less than 0.15 eV, which is within the method's error."], "host_values": {"lattice_constants_Å": {"HSE06": [3.281], "r²SCAN+rVV10": [3.304], "rev-vdW-DF2": [3.304]}, "bonds_in_HSE06_Å": {"Mo–Se": [2.51]}, "band_gap_eV": {"HSE06": 1.98, "screened hybrid": 2.44, "r²SCAN+rVV10": 1.57, "rev-vdW-DF2": 1.49, "r²SCAN+rVV10 with spin–orbit coupling": 1.46, "G₀W₀ from r²SCAN, on HSE06's structure": 2.18}, "valence_band_from_the_vacuum_eV": {"HSE06": -5.72, "screened hybrid": -5.99, "r²SCAN+rVV10": -5.58, "rev-vdW-DF2": -5.53, "r²SCAN+rVV10 with spin–orbit coupling": -5.48}, "static_screening_length_in_r²SCAN+rVV10_Å": 49.5, "carriers_trapped_by_the_perfect_sheet": {"about": "In the same cells and methods, the sheet with no defect was searched for a pair of holes or of electrons that traps itself, from joined atoms and broken bonds, and in HSE06 for a single carrier, from a few distortions. A positive depth means that they are lower trapped than in the band, and a negative one that the state is metastable. No barrier to trapping was calculated, and none of this was checked against a measurement.", "states": [{"carriers": "an electron", "structure_in_HSE06": "No bond is made or broken. The largest moment is 0.53 μB, on Mo.", "transition": "(0/-1)", "below_the_conduction_band_eV": {"HSE06": -0.29, "screened hybrid": -0.07}}]}, "formation_energy_eV_per_formula_unit": {"HSE06": -2.31, "r²SCAN+rVV10": -2.05, "rev-vdW-DF2": -1.85}}, "formation_energy_when_neutral_eV": {"from solid Sb (R-3m), bcc Mo and solid Se (P3_121)": {"HSE06": 6.56, "r²SCAN+rVV10": 6.25, "rev-vdW-DF2": 5.95}, "on the two limits": "They are lower bounds, since a guest's own compounds with the host's elements may form first, which can raise them by several eV.", "Mo-rich, with Sb from solid Sb (R-3m)": {"HSE06": 5.4, "r²SCAN+rVV10": 5.23, "rev-vdW-DF2": 5.03}, "Se-rich, with Sb from solid Sb (R-3m)": {"HSE06": 4.25, "r²SCAN+rVV10": 4.21, "rev-vdW-DF2": 4.1}}, "energy_to_part_it_into_its_two_neutral_defects_eV": {"HSE06": 1.43, "r²SCAN+rVV10": 1.4, "rev-vdW-DF2": 1.36}, "charge_with_the_Fermi_level_at_mid_gap": {"HSE06": "0 or -1", "screened hybrid": "0 or -1", "r²SCAN+rVV10": "0 or -1", "rev-vdW-DF2": "0 or -1"}, "charges_stable_within_the_gap": {"HSE06": [1, 0, -1], "screened hybrid": [1, 0, -1, -2]}, "charge_transition_levels": [{"transition": "(+1/0)", "from_the_vacuum_eV": {"HSE06": -5.56, "screened hybrid": -5.56, "r²SCAN+rVV10": -5.55, "rev-vdW-DF2": -5.49, "r²SCAN+rVV10 with spin–orbit coupling": -5.54}, "above_the_valence_band_eV": {"HSE06": 0.16, "screened hybrid": 0.43, "r²SCAN+rVV10": 0.03, "rev-vdW-DF2": 0.05, "r²SCAN+rVV10 with spin–orbit coupling": -0.06}, "below_the_conduction_band_eV": {"HSE06": 1.82, "screened hybrid": 2.01, "r²SCAN+rVV10": 1.54, "rev-vdW-DF2": 1.45, "r²SCAN+rVV10 with spin–orbit coupling": 1.52}}, {"transition": "(0/-1)", "from_the_vacuum_eV": {"HSE06": -4.72, "screened hybrid": -4.74, "r²SCAN+rVV10": -4.77, "rev-vdW-DF2": -4.83, "r²SCAN+rVV10 with spin–orbit coupling": -4.76}, "above_the_valence_band_eV": {"HSE06": 1.0, "screened hybrid": 1.24, "r²SCAN+rVV10": 0.81, "rev-vdW-DF2": 0.71, "r²SCAN+rVV10 with spin–orbit coupling": 0.72}, "below_the_conduction_band_eV": {"HSE06": 0.97, "screened hybrid": 1.19, "r²SCAN+rVV10": 0.76, "rev-vdW-DF2": 0.79, "r²SCAN+rVV10 with spin–orbit coupling": 0.75}}, {"transition": "(-1/-2)", "caution": "Some of these results are doubtful; see the notes after them.", "from_the_vacuum_eV": {"HSE06": -3.68, "screened hybrid": -3.66, "r²SCAN+rVV10": -3.68, "rev-vdW-DF2": -3.59, "r²SCAN+rVV10 with spin–orbit coupling": -3.67}, "above_the_valence_band_eV": {"HSE06": 2.04, "screened hybrid": 2.33, "r²SCAN+rVV10": 1.9, "rev-vdW-DF2": 1.94, "r²SCAN+rVV10 with spin–orbit coupling": 1.81}, "below_the_conduction_band_eV": {"HSE06": -0.06, "screened hybrid": 0.11, "r²SCAN+rVV10": -0.33, "rev-vdW-DF2": -0.45, "r²SCAN+rVV10 with spin–orbit coupling": -0.34}, "notes_on_the_results": {"caution": ["In the screened hybrid the perfect sheet's own level for trapped electrons is deeper than this one or within 0.2 eV of it, so in this step the defect holds them little better, if at all."]}}], "agreement_of_the_methods": "HSE06, r²SCAN+rVV10 and rev-vdW-DF2 agree on the sign of the formation energy from the elements, and span 0.61 eV, or 9% of the largest. HSE06, screened hybrid, r²SCAN+rVV10 and rev-vdW-DF2 agree on its charge at mid-gap, though a level lies close to there. From the vacuum, the 4 functionals' (+1/0) levels span 0.07 eV, or 4% of HSE06's gap. From the vacuum, the 4 functionals' (0/-1) levels span 0.11 eV, or 6% of HSE06's gap. From the vacuum, the 4 functionals' (-1/-2) levels span 0.09 eV, or 5% of HSE06's gap.", "states": [{"charge": 1, "method": "HSE06", "net_spin_μB": 0, "structure": "One Sb lies 0.47 Å along the normal and 0.69 Å sideways from a site of Mo, with 4 Se at 2.59, 2.63 and 2.79 (×2) Å and 3 Mo at 2.76, 3.03 and 3.10 Å. From it, that site's other neighbours are 1 Se at 3.49 Å. A site of Se is empty, and around it Mo–Mo is 3.25 Å, against 3.28 Å in the perfect sheet. The two sites are 2.51 Å apart. The sheet bends by 0.2 Å across the cell.", "largest_moments_μB": ["Mo 0.60", "Mo -0.42", "Mo -0.25", "Mo -0.14", "Mo 0.12", "Se 0.10", "Se 0.09"], "Bader_charges_e": ["Sb +0.69"], "one_electron_levels_in_the_gap_eV": {"HSE06": ["0.06: up, filled, 61% on Mo, 36% on Se", "0.77: up, empty, 61% on Mo, 34% on Se, 5% on Sb", "1.10: up, empty, 65% on Mo, 30% on Se, 5% on Sb", "1.36: up, empty, 60% on Mo, 35% on Se, 6% on Sb", "0.96: down, empty, 57% on Mo, 39% on Se", "1.18: down, empty, 55% on Mo, 38% on Se, 8% on Sb", "1.42: down, empty, 67% on Mo, 28% on Se, 5% on Sb", "1.87: down, empty, 74% on Mo, 25% on Se"], "r²SCAN+rVV10 with spin–orbit coupling": ["0.36 (×2): empty", "0.70 (×2): empty", "0.76 (×2): empty"]}, "charge_correction_eV": 0.71, "nearest_atoms": ["Sb 0.17 -0.65 0.45", "Se 1.25 -2.13 -1.39", "Se -1.87 -2.23 1.50", "Mo 1.50 1.71 -0.07", "Se 1.63 -2.28 1.91", "Mo -1.74 1.69 -0.23", "Se -1.95 -2.33 -1.76", "Se -0.10 0.85 -1.90", "Mo 3.14 -1.17 0.10", "Se -3.31 0.62 1.45", "Se -1.76 3.43 1.56", "Se 3.10 0.76 1.68", "Se 1.45 3.51 1.63", "Mo 1.50 -4.14 0.13", "Mo -3.52 -1.30 -0.19", "Mo -1.91 -4.16 -0.04", "Se 3.16 0.67 -1.63"], "next_states_found": [{"higher_by_eV": {"HSE06": 0.04}, "net_spin_μB": 2, "structure": "One Sb lies 0.49 Å along the normal and 0.67 Å sideways from a site of Mo, with 4 Se at 2.61, 2.63, 2.75 and 2.77 Å and 3 Mo at 2.74, 3.04 and 3.14 Å. From it, that site's other neighbours are 1 Se at 3.52 Å. A site of Se is empty, and around it Mo–Mo is 3.26 Å, against 3.28 Å in the perfect sheet. The two sites are 2.51 Å apart. The sheet bends by 0.1 Å across the cell."}]}, {"charge": 0, "method": "HSE06", "net_spin_μB": 1, "structure": "One Sb lies 0.37 Å along the normal and 0.67 Å sideways from a site of Mo, with 4 Se at 2.60, 2.67, 2.75 and 2.81 Å and 3 Mo at 2.76, 3.01 and 3.08 Å. From it, that site's other neighbours are 1 Se at 3.37 Å. A site of Se is empty, and around it Mo–Mo is 3.22 Å, against 3.28 Å in the perfect sheet. The two sites are 2.51 Å apart.", "largest_moments_μB": ["Mo 0.69", "Mo 0.38", "Mo -0.19", "Se 0.15", "Mo -0.09", "Se 0.06"], "Bader_charges_e": ["Sb +0.68"], "one_electron_levels_in_the_gap_eV": {"HSE06": ["0.19: up, filled, 64% on Mo, 34% on Se", "1.27: up, empty, 62% on Mo, 32% on Se, 6% on Sb", "1.39: up, empty, 59% on Mo, 33% on Se, 7% on Sb", "0.21: down, filled, 60% on Mo, 35% on Se", "1.18: down, empty, 58% on Mo, 39% on Se", "1.28: down, empty, 55% on Mo, 39% on Se, 7% on Sb", "1.56: down, empty, 67% on Mo, 29% on Se, 5% on Sb"], "r²SCAN+rVV10 with spin–orbit coupling": ["0.10: filled", "0.17: filled", "0.70: empty", "0.81: empty", "0.87 (×2): empty", "0.99: empty"]}, "nearest_atoms": ["Sb 0.14 -0.64 0.33", "Se 1.29 -2.17 -1.42", "Se -1.82 -2.27 1.52", "Mo -1.69 1.69 -0.22", "Mo 1.53 1.70 -0.12", "Se 1.62 -2.26 1.85", "Se -1.92 -2.33 -1.75", "Se -0.06 0.87 -1.96", "Mo 3.16 -1.18 0.06", "Se -3.26 0.61 1.46", "Se -1.71 3.43 1.56", "Se 3.10 0.74 1.65", "Se 1.48 3.49 1.60", "Mo 1.53 -4.14 0.11", "Mo -3.48 -1.31 -0.17", "Mo -1.86 -4.17 -0.02", "Se 3.19 0.66 -1.67"], "next_states_found": [{"higher_by_eV": {"HSE06": 0.07}, "net_spin_μB": 1, "structure": "One Sb lies 0.42 Å sideways from a site of Mo, with 5 Se at 2.64, 2.72 (×2) and 2.79 (×2) Å and 4 Mo at 2.93 (×2) and 3.36 (×2) Å. A site of Se is empty, and around it Mo–Mo is 3.18 Å, against 3.28 Å in the perfect sheet. The two sites are 2.52 Å apart."}, {"higher_by_eV": {"HSE06": 0.28}, "net_spin_μB": 3, "structure": "One Sb lies 0.55 Å along the normal and 0.70 Å sideways from a site of Mo, with 4 Se at 2.62 (×2), 2.72 and 2.76 Å and 3 Mo at 2.70, 3.05 and 3.29 Å. From it, that site's other neighbours are 1 Se at 3.57 Å. A site of Se is empty, and around it Mo–Mo is 3.42 Å, against 3.28 Å in the perfect sheet. The two sites are 2.51 Å apart. The sheet bends by 0.2 Å across the cell."}]}, {"charge": -1, "method": "HSE06", "net_spin_μB": 0, "structure": "One Sb lies 0.49 Å sideways from a site of Mo, with 5 Se at 2.64, 2.75 (×2) and 2.79 (×2) Å and 4 Mo at 2.89 (×2) and 3.37 (×2) Å. A site of Se is empty, and around it Mo–Mo is 3.16 Å, against 3.28 Å in the perfect sheet. The two sites are 2.51 Å apart.", "Bader_charges_e": ["Sb +0.79"], "one_electron_levels_in_the_gap_eV": {"HSE06": ["0.07: filled, 64% on Mo, 34% on Se", "0.33: filled, 58% on Mo, 38% on Se", "0.36: filled, 69% on Mo, 24% on Se, 7% on Sb", "1.42: empty, 53% on Mo, 41% on Se, 7% on Sb", "1.69: empty, 70% on Mo, 25% on Se, 5% on Sb"], "r²SCAN+rVV10 with spin–orbit coupling": ["0.05 (×2): filled", "0.23 (×2): filled", "0.27 (×2): filled", "0.98 (×2): empty", "1.15 (×2): empty"]}, "charge_correction_eV": 0.72, "nearest_atoms": ["Sb 0.00 -0.70 -0.05", "Se 1.69 -2.18 1.61", "Se -1.69 -2.18 1.61", "Se -1.68 -2.20 -1.63", "Se 1.68 -2.20 -1.63", "Mo -1.58 1.71 -0.20", "Mo 1.58 1.71 -0.20", "Se 0.00 0.96 -2.10", "Se 3.16 0.75 1.55", "Se -3.16 0.75 1.55", "Se -1.58 3.48 1.55", "Se 1.58 3.48 1.55", "Mo -3.34 -1.14 -0.05", "Mo 3.34 -1.14 -0.05", "Mo -1.75 -4.08 0.01", "Mo 1.75 -4.08 0.00"], "next_states_found": [{"higher_by_eV": {"HSE06": 0.18}, "net_spin_μB": 2, "structure": "One Sb lies 0.09 Å along the normal and 0.50 Å sideways from a site of Mo, with 5 Se at 2.67, 2.71 (×2), 2.85 and 2.89 Å and 3 Mo at 2.85, 3.10 and 3.18 Å. A site of Se is empty, and around it Mo–Mo is 3.15 Å, against 3.28 Å in the perfect sheet. The two sites are 2.51 Å apart. Its moments are opposed (a broken-symmetry state), so this isn't a true gap between multiplets."}]}, {"charge": -2, "method": "HSE06", "net_spin_μB": 1, "structure": "One Sb lies 0.13 Å along the normal and 0.58 Å sideways from a site of Mo, with 5 Se at 2.64 and 2.81 (×4) Å and 4 Mo at 2.86 (×2) and 3.40 (×2) Å. A site of Se is empty, and around it Mo–Mo is 3.37 Å, against 3.28 Å in the perfect sheet. The two sites are 2.52 Å apart.", "largest_moments_μB": ["Mo 0.76", "Mo 0.76", "Mo -0.22", "Mo -0.22", "Mo -0.15", "Mo -0.15", "Mo -0.12"], "Bader_charges_e": ["Sb +0.74"], "one_electron_levels_in_the_gap_eV": {"HSE06": ["0.02: up, filled, 83% on Se, 14% on Mo", "0.18: up, filled, 57% on Mo, 40% on Se", "0.36: up, filled, 62% on Mo, 36% on Se", "0.49: up, filled, 67% on Mo, 23% on Se, 9% on Sb", "0.56: up, filled, 59% on Mo, 34% on Se, 7% on Sb", "1.57: up, empty, 54% on Mo, 40% on Se, 6% on Sb", "0.03: down, filled, 81% on Se, 16% on Mo", "0.32: down, filled, 69% on Mo, 28% on Se", "0.40: down, filled, 68% on Mo, 25% on Se, 7% on Sb", "0.51: down, filled, 55% on Mo, 41% on Se", "1.75: down, empty, 48% on Mo, 44% on Se, 8% on Sb", "1.97: down, empty, 63% on Mo, 28% on Se, 9% on Sb"], "r²SCAN+rVV10 with spin–orbit coupling": ["0.01: filled", "0.15: filled", "0.24: filled", "0.34 (×2): filled", "0.37: filled", "0.42: filled", "0.59: filled", "1.15: empty", "1.28: empty", "1.44: empty"]}, "charge_correction_eV": 2.9, "nearest_atoms": ["Sb 0.00 -0.66 0.05", "Se -1.65 -2.24 -1.58", "Se 1.66 -2.24 -1.58", "Se 1.72 -2.23 1.64", "Se -1.72 -2.23 1.65", "Se 0.00 0.90 -2.07", "Mo -1.68 1.64 -0.24", "Mo 1.68 1.64 -0.24", "Se 3.19 0.69 1.56", "Se -3.19 0.69 1.56", "Se 1.60 3.43 1.51", "Se -1.60 3.43 1.51", "Mo 3.36 -1.21 -0.04", "Mo -3.36 -1.21 -0.04", "Mo 1.77 -4.12 0.03", "Mo -1.77 -4.12 0.03"], "next_states_found": [{"higher_by_eV": {"HSE06": 0.05}, "net_spin_μB": 1, "structure": "One Sb lies 0.07 Å along the normal and 0.49 Å sideways from a site of Mo, with 5 Se at 2.70, 2.72, 2.75, 2.78 and 2.81 Å and 3 Mo at 2.84, 3.11 and 3.32 Å. A site of Se is empty, and around it Mo–Mo is 3.20 Å, against 3.28 Å in the perfect sheet. The two sites are 2.51 Å apart. Its moments are opposed (a broken-symmetry state), so this isn't a true gap between multiplets."}, {"higher_by_eV": {"HSE06": 0.18}, "net_spin_μB": 3, "structure": "One Sb lies 0.19 Å along the normal and 0.61 Å sideways from a site of Mo, with 5 Se at 2.69, 2.71, 2.73 and 2.95 (×2) Å and 3 Mo at 2.82, 3.03 and 3.22 Å. A site of Se is empty, and around it Mo–Mo is 3.33 Å, against 3.28 Å in the perfect sheet. The two sites are 2.51 Å apart. The sheet bends by 0.1 Å across the cell."}]}], "lowest_neutral_shapes_of_the_search": [{"method": "r²SCAN+rVV10, roughly, in the small cell", "above_the_lowest_eV": 0.0, "net_spin_μB": 1, "structure": "One Sb lies 0.38 Å along the normal and 0.67 Å sideways from a site of Mo, with 4 Se at 2.63, 2.70, 2.74 and 2.84 Å and 3 Mo at 2.78, 3.02 and 3.12 Å. From it, that site's other neighbours are 1 Se at 3.37 Å. A site of Se is empty, and around it Mo–Mo is 3.25 Å, against 3.30 Å in the perfect sheet. The two sites are 2.52 Å apart."}, {"method": "r²SCAN+rVV10, roughly, in the small cell", "above_the_lowest_eV": 0.0, "net_spin_μB": 1, "structure": "One Sb lies 0.12 Å along the normal and 0.55 Å sideways from a site of Mo, with 5 Se at 2.67 (×2), 2.73, 2.92 and 2.97 Å and 3 Mo at 2.84, 2.99 and 3.23 Å. A site of Se is empty, and around it Mo–Mo is 3.20 Å, against 3.30 Å in the perfect sheet. The two sites are 2.53 Å apart."}, {"method": "r²SCAN+rVV10, roughly, in the small cell", "above_the_lowest_eV": 0.5, "net_spin_μB": 1, "structure": "One Sb lies 0.14 Å along the normal and 0.58 Å sideways from a site of Mo, with 5 Se at 2.59 (×4) and 2.70 Å and 4 Mo at 2.91 (×2), 3.49 and 3.51 Å. A site of Se is empty, and around it Mo–Mo is 3.44 Å, against 3.30 Å in the perfect sheet. The two sites are 2.52 Å apart."}, {"method": "r²SCAN+rVV10, roughly, in the small cell", "above_the_lowest_eV": 0.86, "net_spin_μB": 1, "structure": "One Se lies 1.56 Å inwards and 0.07 Å sideways from a site of Se, with 2 Mo at 2.32 Å and 1 Sb at 2.57 Å. One Sb lies 0.73 Å sideways from a site of Mo, with 5 Se at 2.57 Å and 2 Mo at 2.79 Å. A site of Se is empty, and around it Mo–Mo is 3.98 Å, against 3.30 Å in the perfect sheet."}], "run_times": ["r²SCAN+rVV10 single point in our DFT code (48 atoms): 16 s on 4 vCPUs (AMD EPYC).", "r²SCAN+rVV10 rough relaxations of the search, up to eight in turn, in our DFT code, 25 runs (47 atoms): 51 to 2,507 s each on 4 vCPUs (AMD EPYC 9755).", "relaxations with a learned potential, and not DFT (47 atoms): 3 s on one shared H100.", "r²SCAN+rVV10 single point in our DFT code, 6 runs (107 to 108 atoms): 37 to 211 s each on 16 vCPUs (AMD EPYC, AMD EPYC 9755).", "r²SCAN+rVV10 relaxation in our DFT code, 18 runs (107 atoms): 94 to 578 s each on 16 vCPUs (AMD EPYC 9755, Intel Xeon 6975P-C).", "HSE06 single point in our DFT code (108 atoms): 18 s on one H200.", "HSE06 relaxation in our DFT code, 17 runs (107 atoms): 15 to 46 s each on one H100.", "HSE06 search for a lower electronic state in our DFT code, 6 runs (107 atoms): 50 to 88 s each on one H100.", "r²SCAN+rVV10 search for a lower electronic state in our DFT code, 5 runs (107 atoms): 547 to 1,518 s each on 16 vCPUs (AMD EPYC 9755).", "screened hybrid single point in our DFT code (108 atoms): 23 s on one H200.", "screened hybrid single point with a search for a lower electronic state in our DFT code, 4 runs (107 atoms): 47 to 139 s each on one H100.", "rev-vdW-DF2 single point in our DFT code (108 atoms): 30 s on 16 vCPUs (AMD EPYC).", "rev-vdW-DF2 relaxation with a search for a lower electronic state in our DFT code, 4 runs (107 atoms): 122 to 401 s each on 16 vCPUs (AMD EPYC 9755).", "r²SCAN+rVV10 spin–orbit single point in our DFT code (108 atoms): 14 s on one H200.", "r²SCAN+rVV10 spin–orbit single point with a search for a lower electronic state in our DFT code, 4 runs (107 atoms): 19 to 48 s each on one H100."]}